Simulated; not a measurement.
{"material": "amorphous Si oxynitride with 73% N", "nominal_atomic_percent": {"N": 43.39, "O": 16.05, "Si": 40.56}, "how_its_cells_were_made": "The learned potential PET-MAD-S 1.6 cooled 6 melts of about 101 atoms (starting temperature 3900 to 4400 K) at 86 to 97 K/ps, with its pressure corrected to DFT's, to 45% of their starting temperature, and then to 300 K in a few ps. VASP, in r²SCAN+rVV10 without spin, then relaxed each glass's atoms and volume at 0 K. Springs kept the hot anions from pairing. So fast a quench leaves more disorder than a real glass has, and the composition may really crystallise or unmix.", "cell": "Number 6 of 6. One cell's values scatter about the glass's.", "atoms_in_the_cell": {"N": 44, "O": 16, "Si": 41}, "structure": {"method": "A learned potential's quench, last relaxed in r²SCAN+rVV10 by our DFT code.", "cubic_cell_side_angstrom": 10.517, "positions_angstrom": {"N": [[4.75, 3.94, 7.19], [9.11, 9.16, 1.36], [6.19, 9.67, 2.09], [6.69, 1.65, 3.6], [5.12, 6.56, 6.57], [3.8, 9.19, 2.72], [0.74, 7.1, 8.89], [2.39, 1.54, 2.8], [2.36, 5.71, 7.2], [1.24, 4.38, 0.32], [1.03, 8.51, 3.09], [2.06, 5.8, 2.7], [4.16, 4.96, 4.72], [0.64, 3.43, 2.99], [2.71, 10.11, 5.01], [5.56, 7.26, 3.63], [1.94, 8.8, 7.26], [6.22, 1.24, 6.54], [8.65, 3.85, 3.54], [3.42, 0.81, 7.46], [2.21, 3.16, 6.2], [7.65, 1.15, 0.77], [7.52, 3.67, 7.03], [0.08, 7.15, 1.17], [4.78, 9.38, 7.09], [8.79, 1.7, 5.54], [0.13, 4.41, 8.35], [2.72, 6.68, 0.29], [4.19, 1.99, 4.91], [8.33, 1.39, 8.39], [0.21, 1.66, 9.84], [0.6, 1.01, 7.19], [4.83, 1.15, 1.45], [8.69, 6.19, 7.49], [3.34, 3.78, 1.43], [3.91, 7.21, 8.59], [9.96, 4.44, 5.79], [9.3, 1.25, 3.01], [7.84, 6.57, 2.11], [1.29, 9.24, 0.17], [0.35, 0.46, 1.59], [8.71, 6.67, 9.91], [4.21, 9.2, 10.4], [7.28, 5.6, 4.99]], "O": [[6.62, 7.95, 8.46], [1.44, 5.16, 4.96], [2.65, 1.27, 0.25], [2.17, 2.82, 8.79], [10.13, 9.71, 5.84], [6.4, 5.41, 8.78], [10.02, 9.76, 8.55], [0.85, 1.28, 4.56], [6.17, 4.93, 2.65], [2.86, 7.44, 4.64], [5.33, 6.79, 0.72], [6.4, 2.92, 9.39], [3.88, 4.77, 9.34], [5.91, 0.47, 9.11], [5.56, 10.0, 4.66], [10.05, 6.04, 3.53]], "Si": [[10.25, 4.48, 4.09], [2.95, 4.93, 0.09], [2.21, 1.98, 7.44], [6.22, 3.93, 8.11], [4.57, 9.89, 1.3], [3.2, 9.82, 6.63], [0.55, 1.67, 2.89], [3.92, 3.54, 5.72], [2.75, 1.2, 4.38], [4.02, 5.48, 7.76], [8.86, 7.38, 0.99], [2.18, 7.21, 7.94], [1.08, 4.57, 6.57], [0.32, 9.14, 1.63], [2.56, 8.83, 3.81], [7.09, 1.47, 9.65], [0.82, 3.38, 9.52], [7.74, 2.0, 6.87], [4.12, 7.57, 10.36], [6.39, 0.89, 2.04], [5.69, 1.1, 4.9], [3.42, 2.06, 1.49], [6.09, 6.5, 2.11], [0.71, 6.84, 2.74], [7.68, 5.21, 3.32], [5.22, 7.86, 7.61], [10.22, 0.84, 5.64], [9.92, 0.92, 8.59], [1.28, 0.47, 0.14], [5.38, 8.96, 3.42], [1.27, 7.52, 10.46], [7.52, 6.61, 8.68], [5.16, 0.43, 7.68], [0.46, 9.61, 7.25], [8.28, 2.23, 3.91], [1.74, 4.24, 2.0], [8.37, 4.98, 6.28], [2.77, 5.84, 4.28], [9.92, 5.98, 8.72], [9.02, 0.37, 1.56], [5.59, 6.09, 5.0]]}}, "density": {"method": "The volume that VASP's r²SCAN+rVV10 gave after the learned potential's quench.", "known_error": "It was 4% from the measured density (root mean square) in 45 oxide glasses and dense films.", "g_per_cm3": 2.89}, "thermal_conductivity": {"method": "Calculated by the harmonic theory of Allen and Feldman, in r²SCAN+rVV10 without spin, by our plane-wave PAW DFT code. That relaxed the cell's atoms again at its volume, to 0.003 eV/Å, and found its force constants by perturbation theory, at 500 eV and Γ. They were interpolated to 4×4×4 wavevectors, with the long-ranged forces of the Born charges. A mode's diffusivity sums its couplings to the others by the heat flux, and we gave that sum's delta function a Gaussian's standard deviation of 1.8 meV, which is four spacings of the lower half of the modes. The modes have Bose–Einstein statistics, and the structure is frozen at every temperature. Anharmonicity, the long free paths of sound waves, any electrons' heat and a film's interfaces are left out.", "known_error": "It usually reads low, and it failed its check on films. For about 55 bulk oxide glasses at room temperature, it gave a median 0.8 of the measured value, and 0.65 to 1.1 for eight in ten. About a quarter of those were measured as diffusivities, which we multiplied by our own heat capacities. For 19 oxide and nitride films the median was 0.8 too, but that range was 0.5 to 1.6, and it predicted the changes between one laboratory's films no better than assuming none. In–Zn and In–Ga–Zn oxides read 0.45 to 0.75, and no oxide of Hf or Zr could be checked. Other temperatures are nearly unchecked, and the cold values can be much lower still, as Si₃N₄'s was at 100 K.", "cautions": ["Some of these results are doubtful; see the notes after them."], "at_300_k_w_per_m_k": 1.28, "along_x_y_and_z_at_300_k_w_per_m_k": [1.37, 1.3, 1.18], "by_temperature_w_per_m_k": {"100 K": 0.465, "150 K": 0.752, "200 K": 0.978, "250 K": 1.15, "300 K": 1.28, "400 K": 1.46, "500 K": 1.56, "600 K": 1.63}, "notes_on_the_results": {"cautions": ["In this cell, halving or doubling the Gaussian changes the value at 100 K by 19%."]}}, "dielectric_response": {"method": "Perturbation theory in r²SCAN+rVV10 by our DFT code, on a shifted 2×2×2 mesh, with the ions' part from the harmonic modes at Γ. One soft mode can dominate that part in a cell.", "known_error": "These weren't themselves checked against measurements. In 356 oxide cells both constants were a median 2% above those of a method in VASP, whose static constant erred by about 25% against measured oxides. That one was 1.6 to 1.8 times too high for five of nine films with much La or Zr, and only 0.4 to 0.6 of the four highest measured constants, those of Nb₂O₅, SrTa₂O₆, LaLuO₃ and a bismuth borate.", "electronic_dielectric_constant": 3.58, "static_dielectric_constant": 7.24, "mean_born_charges_e": {"N": -2.33, "O": -1.92, "Si": 3.25}}, "run_times": ["r²SCAN+rVV10 relaxation, perturbation theory with a field and Allen–Feldman sums in our DFT code (101 atoms): 404 s on 16 vCPUs (AMD EPYC)."]}